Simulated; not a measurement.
{"formula": "Ti3SiO", "space_group": "Cmcm", "property": "shifts of the vibrations at Γ with pressure", "method": {"name": "harmonic modes at Γ, from force constants by perturbation theory in r²SCAN, in cells with 2% less and more volume, with the shape and atoms relaxed", "program": "The DFT code, with our own scripts for the modes and their slopes", "known_error": "In our only test on a metal, Sb, the slope was nearly twice the measured one, while in 14 insulators without moments, half of 62 measured slopes, all under 10 cm⁻¹ per GPa, were met within 0.4."}, "notes": ["A Grüneisen parameter is −d ln ν/d ln V, and a slope is that times the frequency over the bulk modulus, both at zero pressure and 0 K.", "In our tests on 20 non-magnetic metals in r²SCAN, 1.5 times the k-points along each axis changed the highest line's Grüneisen parameter by 3% or less in 18, and by 10 and 14% in the other two.", "In our tests, two codes' Grüneisen parameters differed by up to 0.15 for lines above 170 cm⁻¹, and mostly by up to 0.4 for those from 90 to 150, and none under 90 was compared.", "The k-points can move a metal's low modes far: in our tests a denser mesh raised one by half in one metal, and made a large imaginary one real in another."], "caution": "Some of these results are doubtful; see the notes after them.", "structure": {"cell": {"a": 3.15, "b": 10.365, "c": 7.94}, "sites": [["Ti", "4c", 0, 0.05, 0.25], ["Ti", "8f", 0, 0.3618, 0.0512], ["Si", "4c", 0, 0.7412, 0.25], ["O", "4a", 0, 0, 0]], "relaxed_in": "r²SCAN", "starting_structure": "a calculated one from the Alexandria database"}, "values": {"highest_mode_slope_cm-1_per_GPa": 5.7, "highest_mode_gruneisen_parameter": 1.98, "least_gruneisen_parameter_of_modes_from_50_cm-1": 0.72, "modes": [{"frequency_cm-1": 170, "symmetry": "B1g", "allowed_in": "Raman", "gruneisen_parameter": 1.98, "slope_cm-1_per_GPa": 1.9, "kinetic_energy_and_motion": "Ti 82%, Si 18%"}, {"frequency_cm-1": 186, "symmetry": "B1u", "allowed_in": "infrared", "gruneisen_parameter": 0.81, "slope_cm-1_per_GPa": 0.8, "kinetic_energy_and_motion": "Ti 86%"}, {"frequency_cm-1": 203, "symmetry": "Au", "allowed_in": "neither Raman nor infrared", "gruneisen_parameter": 1.14, "slope_cm-1_per_GPa": 1.3, "kinetic_energy_and_motion": "Ti 93%"}, {"frequency_cm-1": 206, "symmetry": "Ag", "allowed_in": "Raman", "gruneisen_parameter": 1.09, "slope_cm-1_per_GPa": 1.2, "kinetic_energy_and_motion": "Ti 71%, Si 29%"}, {"frequency_cm-1": 222, "symmetry": "B3g", "allowed_in": "Raman", "gruneisen_parameter": 1.89, "slope_cm-1_per_GPa": 2.3, "kinetic_energy_and_motion": "Ti 93%"}, {"frequency_cm-1": 232, "symmetry": "B2g", "allowed_in": "Raman", "gruneisen_parameter": 2.17, "slope_cm-1_per_GPa": 2.8, "kinetic_energy_and_motion": "Ti 100%"}, {"frequency_cm-1": 233, "symmetry": "B1u", "allowed_in": "infrared", "gruneisen_parameter": 0.72, "slope_cm-1_per_GPa": 0.9, "kinetic_energy_and_motion": "Ti 76%, O 18%"}, {"frequency_cm-1": 240, "symmetry": "B2u", "allowed_in": "infrared", "gruneisen_parameter": 1.39, "slope_cm-1_per_GPa": 1.9, "kinetic_energy_and_motion": "Ti 96%"}, {"frequency_cm-1": 241, "symmetry": "Ag", "allowed_in": "Raman", "gruneisen_parameter": 1.16, "slope_cm-1_per_GPa": 1.6, "kinetic_energy_and_motion": "Ti 92%"}, {"frequency_cm-1": 257, "symmetry": "B2u", "allowed_in": "infrared", "gruneisen_parameter": 1.09, "slope_cm-1_per_GPa": 1.6, "kinetic_energy_and_motion": "Ti 94%"}, {"frequency_cm-1": 257, "symmetry": "B1g", "allowed_in": "Raman", "gruneisen_parameter": 1.44, "slope_cm-1_per_GPa": 2.1, "kinetic_energy_and_motion": "Ti 95%"}, {"frequency_cm-1": 268, "symmetry": "B3u", "allowed_in": "infrared", "gruneisen_parameter": 1.87, "slope_cm-1_per_GPa": 2.8, "kinetic_energy_and_motion": "Ti 99%"}, {"frequency_cm-1": 274, "symmetry": "B3g", "allowed_in": "Raman", "gruneisen_parameter": 1.26, "slope_cm-1_per_GPa": 1.9, "kinetic_energy_and_motion": "Ti 99%"}, {"frequency_cm-1": 289, "symmetry": "Ag", "allowed_in": "Raman", "gruneisen_parameter": 1.78, "slope_cm-1_per_GPa": 2.9, "kinetic_energy_and_motion": "Ti 100%"}, {"frequency_cm-1": 335, "symmetry": "B3g", "allowed_in": "Raman", "gruneisen_parameter": 1.51, "slope_cm-1_per_GPa": 2.8, "kinetic_energy_and_motion": "Ti 70%, Si 30%"}, {"frequency_cm-1": 357, "symmetry": "B3u", "allowed_in": "infrared", "gruneisen_parameter": 1.2, "slope_cm-1_per_GPa": 2.4, "kinetic_energy_and_motion": "Si 82%"}, {"frequency_cm-1": 362, "symmetry": "B1g", "allowed_in": "Raman", "gruneisen_parameter": 1.26, "slope_cm-1_per_GPa": 2.5, "kinetic_energy_and_motion": "Si 78%, Ti 22%"}, {"frequency_cm-1": 382, "symmetry": "B2u", "allowed_in": "infrared", "gruneisen_parameter": 1.46, "slope_cm-1_per_GPa": 3.1, "kinetic_energy_and_motion": "Si 77%, Ti 22%"}, {"frequency_cm-1": 388, "symmetry": "Au", "allowed_in": "neither Raman nor infrared", "gruneisen_parameter": 2.68, "slope_cm-1_per_GPa": 5.8, "kinetic_energy_and_motion": "O 93%; stretches Ti–O"}, {"frequency_cm-1": 401, "symmetry": "Ag", "allowed_in": "Raman", "gruneisen_parameter": 1.57, "slope_cm-1_per_GPa": 3.5, "kinetic_energy_and_motion": "Si 63%, Ti 37%"}, {"frequency_cm-1": 402, "symmetry": "B3g", "allowed_in": "Raman", "gruneisen_parameter": 1.62, "slope_cm-1_per_GPa": 3.6, "kinetic_energy_and_motion": "Si 62%, Ti 38%"}, {"frequency_cm-1": 409, "symmetry": "B3u", "allowed_in": "infrared", "gruneisen_parameter": 2.18, "slope_cm-1_per_GPa": 5.0, "kinetic_energy_and_motion": "O 81%, Ti 16%; stretches Ti–O"}, {"frequency_cm-1": 414, "symmetry": "B1u", "allowed_in": "infrared", "gruneisen_parameter": 1.61, "slope_cm-1_per_GPa": 3.7, "kinetic_energy_and_motion": "Si 74%, Ti 25%"}, {"frequency_cm-1": 464, "symmetry": "B1u", "allowed_in": "infrared", "gruneisen_parameter": 2.01, "slope_cm-1_per_GPa": 5.2, "kinetic_energy_and_motion": "O 88%; stretches Ti–O"}, {"frequency_cm-1": 468, "symmetry": "B2u", "allowed_in": "infrared", "gruneisen_parameter": 1.97, "slope_cm-1_per_GPa": 5.1, "kinetic_energy_and_motion": "O 93%; stretches Ti–O"}, {"frequency_cm-1": 514, "symmetry": "B2u", "allowed_in": "infrared", "gruneisen_parameter": 1.66, "slope_cm-1_per_GPa": 4.8, "kinetic_energy_and_motion": "O 94%; stretches Ti–O"}, {"frequency_cm-1": 515, "symmetry": "B1u", "allowed_in": "infrared", "gruneisen_parameter": 1.98, "slope_cm-1_per_GPa": 5.7, "kinetic_energy_and_motion": "O 74%, Ti 26%; stretches Ti–O"}], "bulk_modulus_GPa": 179, "percent_change_of_axes_for_1_percent_of_volume": {"a": 0.44, "b": 0.35, "c": 0.22}}, "ground_state": {"method": "r²SCAN", "program": "dft", "energy_above_hull_meV_per_atom": 0, "magnetic_order": "none"}, "notes_on_the_results": {"notes": ["If it's really a metal, free electrons largely hide the infrared lines.", "A separate calculation of its harmonic spectrum, by frozen waves, found no imaginary mode at its own wavevectors."]}, "run_times": {"this_property": ["r²SCAN relaxation in a fixed cell, 2 runs (10 atoms, 800 k-points, 3 steps): 16 to 17 s each on 16 vCPUs (AMD EPYC).", "r²SCAN relaxation in a fixed cell (10 atoms, 800 k-points, 4 steps): 4 s on one H100 GPU.", "r²SCAN relaxation in a fixed cell (10 atoms, 800 k-points, 4 steps): 63 s on 4 vCPUs (Intel Xeon 6975P-C).", "r²SCAN relaxation in a fixed cell, 4 runs (10 atoms, 800 k-points): from 9 s to 26 s (both of those: 3 steps) on 16 vCPUs, summing to 77 s.", "r²SCAN DFPT Γ-point phonons with their ground state, 3 runs (10 atoms, 800 k-points): 16 to 19 min each on 16 vCPUs (Intel Xeon), summing to 52 min.", "Together these used 14 vCPU-hours and 4 s of an H100."]}}